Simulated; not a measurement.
{"formula": "LaInOSe2", "space_group": "P4/nmm", "property": "infrared spectrum", "method": {"name": "r²SCAN, from the harmonic vibrations at Γ and the Born charges", "program": "dft", "known_error": "In our tests of r²SCAN on 200 measured infrared and Raman lines of 41 crystals, half of the frequencies were within 1.6% and nine in ten within 7%, soft ones worst, but no intensity was compared with a measurement."}, "notes": ["By symmetry, the optical modes are 4A1g + B1g + 5Eg, seen in Raman spectra alone; and 4A2u + 4Eu, seen in infrared spectra alone.", "Only a few kinds of bond are examined in naming a mode's motion, so it may also stretch others.", "The lines are at their harmonic, transverse frequencies, and a negative one is imaginary. Stability away from Γ wasn't calculated. Intensities are areas, averaged over directions and for a mole of the formula as it's written. A relative one has the largest as 100, and is null where symmetry forbids the line. Brackets give the direction of the field that is absorbed. Only the main shares of the kinetic energy are given.", "The remaining notes are on the crystal's structure and ground state.", "The gap in r²SCAN is typically 20 to 30% too narrow, by our tests."], "values": {"infrared_active_lines": 8, "strongest_line_cm-1": null, "as_calculated_for_the_unstable_structure": {"strongest_line_cm-1": 282, "its_intensity_km_per_mol": 1468, "total_intensity_km_per_mol": 3492, "highest_polar_longitudinal_frequency_cm-1": 520, "lines": [{"frequency_cm-1": -45, "symmetry": "Eu (⊥ c)", "relative_intensity": 39, "raman_active": false, "kinetic_energy": "In 70%, Se 25%", "motion": "stretches In–Se"}, {"frequency_cm-1": -33, "symmetry": "Eg", "relative_intensity": null, "raman_active": true, "kinetic_energy": "In 98%", "motion": "stretches In–Se"}, {"frequency_cm-1": 48, "symmetry": "Eu (⊥ c)", "relative_intensity": 12, "raman_active": false, "kinetic_energy": "Se 59%, La 35%"}, {"frequency_cm-1": 77, "symmetry": "Eg", "relative_intensity": null, "raman_active": true, "kinetic_energy": "Se 83%, La 16%"}, {"frequency_cm-1": 79, "symmetry": "A2u (∥ c)", "relative_intensity": 2, "raman_active": false, "kinetic_energy": "La 57%, Se 26%"}, {"frequency_cm-1": 101, "symmetry": "A1g", "relative_intensity": null, "raman_active": true, "kinetic_energy": "In 53%, Se 45%"}, {"frequency_cm-1": 105, "symmetry": "Eu (⊥ c)", "relative_intensity": 2, "raman_active": false, "kinetic_energy": "Se 79%, La 19%"}, {"frequency_cm-1": 127, "symmetry": "Eg", "relative_intensity": null, "raman_active": true, "kinetic_energy": "La 73%, Se 27%"}, {"frequency_cm-1": 136, "symmetry": "Eg", "relative_intensity": null, "raman_active": true, "kinetic_energy": "Se 88%", "motion": "stretches In–Se"}, {"frequency_cm-1": 169, "symmetry": "A1g", "relative_intensity": null, "raman_active": true, "kinetic_energy": "Se 90%", "motion": "stretches In–Se"}, {"frequency_cm-1": 184, "symmetry": "A2u (∥ c)", "relative_intensity": 0, "raman_active": false, "kinetic_energy": "Se 90%", "motion": "stretches In–Se"}, {"frequency_cm-1": 187, "symmetry": "A1g", "relative_intensity": null, "raman_active": true, "kinetic_energy": "La 87%"}, {"frequency_cm-1": 240, "symmetry": "A2u (∥ c)", "relative_intensity": 20, "raman_active": false, "kinetic_energy": "In 51%, Se 45%", "motion": "stretches In–Se"}, {"frequency_cm-1": 264, "symmetry": "A1g", "relative_intensity": null, "raman_active": true, "kinetic_energy": "Se 56%, In 44%", "motion": "stretches In–Se"}, {"frequency_cm-1": 282, "symmetry": "Eu (⊥ c)", "relative_intensity": 100, "raman_active": false, "kinetic_energy": "O 91%", "motion": "stretches La–O"}, {"frequency_cm-1": 302, "symmetry": "B1g", "relative_intensity": null, "raman_active": true, "kinetic_energy": "O 100%", "motion": "stretches La–O"}, {"frequency_cm-1": 412, "symmetry": "Eg", "relative_intensity": null, "raman_active": true, "kinetic_energy": "O 100%", "motion": "stretches La–O"}, {"frequency_cm-1": 460, "symmetry": "A2u (∥ c)", "relative_intensity": 62, "raman_active": false, "kinetic_energy": "O 89%", "motion": "stretches La–O"}]}}, "structure": {"origin_choice": 2, "cell": {"a": 4.134, "c": 13.49}, "sites": [["La", "2c", 0.25, 0.25, 0.0901], ["In", "2c", 0.25, 0.25, 0.6085], ["O", "2a", 0.75, 0.25, 0], ["Se", "2c", 0.25, 0.25, 0.4129], ["Se", "2c", 0.25, 0.25, 0.7944]], "relaxed_in": "r²SCAN", "starting_structure": "a calculated one, made by putting other elements into a structure from the Materials Project or the Crystallography Open Database and relaxing it with the learned potential PET-OMat"}, "ground_state": {"method": "r²SCAN", "program": "dft", "energy_above_hull_meV_per_atom": 0, "magnetic_order": "none"}, "notes_on_the_results": {"notes": ["No line or strength counts as a value, since the structure is unstable.", "The Born charges, as means over directions and each element's atoms, are 4.70 for La, 3.70 for In, −3.41 for O and −2.50 for Se. A line's dipole needn't follow from the mean Born charges, since their principal values run from 2.47 to 4.32 for In and from −3.60 to −1.37 for Se.", "An imaginary frequency means that in r²SCAN the crystal would distort along that vibration. Moving the atoms along the vibration at 45i cm⁻¹ would lower the space group to Aem2 or Pmn2_1, or further, depending on how its components are combined."]}, "run_times": {"this_property": ["r²SCAN DFPT Γ-point phonons, permittivity and Born charges with their ground state (10 atoms, 128 k-points, further k-points of its own for the field's response): 38 s on 16 vCPUs (AMD EPYC)."]}}